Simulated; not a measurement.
{"material": "amorphous Sc₂Zr₂O₇ on GaAs", "family": "amorphous oxides melted in DFT on cubic channels", "design": {"channel": "GaAs", "host": "Zr", "guest": "Sc", "share": 0.5, "nitrogen": 0}, "what": "one periodic stack of amorphous Sc₂Zr₂O₇ and GaAs(001), with two interfaces", "formula": "Ga48Sc24Zr24As40O96", "method": "A stack is periodic, with two abrupt interfaces on GaAs(001), and has no native oxide, interlayer, hydrogen or fixed charge. Both of the channel's faces end in Ga. The insulator has just enough extra anions to take the electrons of the faces' cut bonds. The insulator was first melted and quenched between the faces by the learned potential PET-MAD. It was melted again by Langevin dynamics in r²SCAN (420 eV, Γ point, steps of 3 fs, every mass set to 25 u), for 3.6 ps at 4500 K, and cooled over 8.1 ps. The channel was held as the potential had left it, and its outer three planes were freed below 1100 K. Then r²SCAN relaxed it for up to about eight steps at one k-point, with the channel's inner planes held, and lined up the two sides by the potentials at their atoms. The insulator's edges are medians over 6 cells of the glass alone, which PET-MAD quenched and r²SCAN relaxed. They are from PBE0 with 1/ε∞ of exact exchange, in one snapshot of PET-MAD's zero-point and 300 K vibrations. The channel's edges are HSE06's at r²SCAN's lattice, with the valence edge raised as spin–orbit coupling raises r²SCAN's. The code is our DFT code, but for the channel's lattice and spin–orbit shift and the glass's ε∞, which are VASP's.", "check_against_measurements": {"summary": "This method failed its check, on eight pairs whose measured values were already known, all by internal photoemission in one group. The insulator's conduction edge over the channel's valence edge was 0.46 eV off about its mean miss (root mean square), where 0.35 was asked. The same stacks gave about 0.6 without the DFT melt, and one value for every pair would give 0.22. The edge lay 0.4 eV too low on silicon, on average, with ZrO₂'s 0.9 eV too low, and 0.4 eV too high on Ge and GaAs. Barriers for holes weren't scored. The channel's gap, which the barrier for electrons subtracts, is unchecked, as are the density, the permittivity and the bonds.", "properties": {}}, "caveats": ["The channel's faces keep much of the shape that the potential gave them. In trials, about three quarters of silicon's bonds to the insulator outlasted the DFT melt, and a third of Ge's and GaAs's. A silica-rich glass may melt only in part, as half or more of a silica layer's bonds outlasted it too.", "A stack has a gap if r²SCAN gives it over 0.3 eV at its one k-point. The others are averaged in, and the mean is unsound if they are the majority.", "By our own rule, a cell is partly crystallised if its cations' strongest Bragg peak is over half a perfect crystal's. Glassy ones have 0.15 to 0.4 of it, and some lie between.", "The hybrid's gaps of these glasses can miss those of real films by about 2 eV either way. Silica's is 9.9 eV against a measured 8.9 (Afanas'ev and Stesmans, 2000)."], "this_stack": {"electron_barrier_ev": 1.705, "hole_barrier_ev": 2.86, "r2scan_gap_at_one_k_point_ev": 1.681}, "mean_of_all_stacks": {"electron_barrier_ev": 1.726, "hole_barrier_ev": 2.839, "percent_with_a_gap": 100.0}, "partly_crystallised": false, "strongest_bragg_peak_of_the_cations": 0.376, "mean_atom_of_the_channel_faces": {"bonds_to_insulator_anions": 2.0, "bonds_to_insulator_cations": 0.0, "bonds_along_the_face": 0.0, "share_with_under_four_bonds": 0.0}, "largest_force_left_ev_angstrom": 0.508, "without_the_dft_melt": {"electron_barrier_ev": 1.544, "hole_barrier_ev": 3.018}, "share_of_face_bonds_that_outlasted_the_dft_melt": 0.55, "share_of_insulator_bonds_that_outlasted_it": 0.17, "oxygen_oxygen_bonds": 0, "structure_from_learned_potential": {"lattice_angstrom": [[11.336, 0.0, 0.0], [0.0, 11.336, 0.0], [0.0, 0.0, 30.961]], "sites_fractional": [["Ga", 0.0087, 0.0176, 0.4647], ["Ga", 0.2356, 0.2225, 0.454], ["Ga", 0.0072, 0.5237, 0.4559], ["Ga", 0.2384, 0.7206, 0.4636], ["Ga", 0.5083, 0.029, 0.4622], ["Ga", 0.7353, 0.2279, 0.4633], ["Ga", 0.529, 0.5413, 0.4601], ["Ga", 0.7375, 0.7378, 0.4582], ["As", 0.1224, 0.3751, 0.4159], ["As", 0.378, 0.1239, 0.4085], ["As", 0.1236, 0.8713, 0.4189], ["As", 0.3744, 0.6231, 0.4133], ["As", 0.6348, 0.3831, 0.4167], ["As", 0.8728, 0.1218, 0.4153], ["As", 0.6237, 0.8839, 0.4155], ["As", 0.8676, 0.6253, 0.4091], ["Ga", 0.9965, 0.25, 0.3679], ["Ga", 0.2462, 0.9939, 0.3677], ["Ga", 0.0012, 0.7534, 0.368], ["Ga", 0.251, 0.4976, 0.3671], ["Ga", 0.5058, 0.2578, 0.3677], ["Ga", 0.7494, 0.9989, 0.3669], ["Ga", 0.5001, 0.7552, 0.368], ["Ga", 0.7498, 0.4961, 0.365], ["As", 0.125, 0.125, 0.3204], ["As", 0.375, 0.375, 0.3204], ["As", 0.125, 0.625, 0.3204], ["As", 0.375, 0.875, 0.3204], ["As", 0.625, 0.125, 0.3204], ["As", 0.875, 0.375, 0.3204], ["As", 0.625, 0.625, 0.3204], ["As", 0.875, 0.875, 0.3204], ["Ga", 0.0, 0.0, 0.2746], ["Ga", 0.25, 0.25, 0.2746], ["Ga", 0.0, 0.5, 0.2746], ["Ga", 0.25, 0.75, 0.2746], ["Ga", 0.5, 0.0, 0.2746], ["Ga", 0.75, 0.25, 0.2746], ["Ga", 0.5, 0.5, 0.2746], ["Ga", 0.75, 0.75, 0.2746], ["As", 0.125, 0.375, 0.2288], ["As", 0.375, 0.125, 0.2288], ["As", 0.125, 0.875, 0.2288], ["As", 0.375, 0.625, 0.2288], ["As", 0.625, 0.375, 0.2288], ["As", 0.875, 0.125, 0.2288], ["As", 0.625, 0.875, 0.2288], ["As", 0.875, 0.625, 0.2288], ["Ga", 0.0, 0.25, 0.1831], ["Ga", 0.25, 0.0, 0.1831], ["Ga", 0.0, 0.75, 0.1831], ["Ga", 0.25, 0.5, 0.1831], ["Ga", 0.5, 0.25, 0.1831], ["Ga", 0.75, 0.0, 0.1831], ["Ga", 0.5, 0.75, 0.1831], ["Ga", 0.75, 0.5, 0.1831], ["As", 0.125, 0.125, 0.1373], ["As", 0.375, 0.375, 0.1373], ["As", 0.125, 0.625, 0.1373], ["As", 0.375, 0.875, 0.1373], ["As", 0.625, 0.125, 0.1373], ["As", 0.875, 0.375, 0.1373], ["As", 0.625, 0.625, 0.1373], ["As", 0.875, 0.875, 0.1373], ["Ga", 0.007, 0.9937, 0.0932], ["Ga", 0.2591, 0.2425, 0.0913], ["Ga", 0.0039, 0.4983, 0.0902], ["Ga", 0.2509, 0.7472, 0.0883], ["Ga", 0.4956, 0.0056, 0.0901], ["Ga", 0.7438, 0.2565, 0.0923], ["Ga", 0.4958, 0.5033, 0.09], ["Ga", 0.7552, 0.7482, 0.0914], ["As", 0.1387, 0.3689, 0.0466], ["As", 0.3771, 0.1292, 0.0378], ["As", 0.1225, 0.8721, 0.0425], ["As", 0.3741, 0.6221, 0.0385], ["As", 0.6222, 0.3816, 0.0435], ["As", 0.8832, 0.1318, 0.0545], ["As", 0.6354, 0.8876, 0.0499], ["As", 0.8803, 0.6222, 0.0432], ["Ga", 0.0174, 0.2327, 0.0059], ["Ga", 0.2228, 0.0167, 0.9957], ["Ga", 0.9748, 0.769, 0.9956], ["Ga", 0.2703, 0.4566, 0.9924], ["Ga", 0.4931, 0.279, 0.9909], ["Ga", 0.7857, 0.9998, 0.0059], ["Ga", 0.5327, 0.7445, 0.0056], ["Ga", 0.73, 0.5269, 0.9983], ["O", 0.2902, 0.161, 0.8296], ["O", 0.0541, 0.7268, 0.6621], ["O", 0.0368, 0.5085, 0.6939], ["O", 0.7718, 0.0413, 0.5843], ["O", 0.1395, 0.2192, 0.6586], ["O", 0.3199, 0.233, 0.5055], ["Sc", 0.8084, 0.6947, 0.7789], ["Sc", 0.6219, 0.0851, 0.5507], ["Zr", 0.1865, 0.2508, 0.7884], ["O", 0.6539, 0.6609, 0.9782], ["O", 0.6459, 0.7988, 0.7975], ["O", 0.8612, 0.2878, 0.6854], ["O", 0.9327, 0.0119, 0.5189], ["Sc", 0.9749, 0.665, 0.5332], ["O", 0.6522, 0.9887, 0.7219], ["O", 0.8039, 0.6894, 0.9024], ["O", 0.1534, 0.4314, 0.6263], ["Sc", 0.9435, 0.7998, 0.8813], ["O", 0.5853, 0.2576, 0.941], ["Sc", 0.1783, 0.3791, 0.6925], ["O", 0.0758, 0.678, 0.8571], ["O", 0.405, 0.0793, 0.6727], ["Sc", 0.7223, 0.118, 0.7607], ["O", 0.5487, 0.0079, 0.6027], ["O", 0.1889, 0.4761, 0.873], ["Zr", 0.7244, 0.3272, 0.6424], ["O", 0.33, 0.1856, 0.7464], ["O", 0.766, 0.4463, 0.9477], ["Zr", 0.9782, 0.9557, 0.7748], ["O", 0.4299, 0.8117, 0.5928], ["Zr", 0.0597, 0.6675, 0.7278], ["O", 0.1075, 0.0187, 0.7179], ["O", 0.7579, 0.5058, 0.6645], ["O", 0.3874, 0.3784, 0.9626], ["O", 0.8727, 0.1905, 0.8846], ["O", 0.5772, 0.238, 0.7543], ["Sc", 0.6484, 0.3765, 0.795], ["O", 0.3246, 0.9126, 0.8558], ["Sc", 0.8237, 0.4046, 0.5476], ["O", 0.8028, 0.1035, 0.9594], ["O", 0.8962, 0.5699, 0.5911], ["O", 0.8384, 0.047, 0.8077], ["Zr", 0.2146, 0.2675, 0.6035], ["O", 0.5481, 0.6067, 0.6446], ["Sc", 0.7187, 0.9333, 0.8378], ["O", 0.393, 0.9105, 0.7564], ["Zr", 0.456, 0.3111, 0.5375], ["O", 0.1171, 0.6518, 0.5736], ["O", 0.9432, 0.8156, 0.5816], ["Zr", 0.3527, 0.5567, 0.7603], ["Sc", 0.4773, 0.2303, 0.6959], ["O", 0.1388, 0.9065, 0.8016], ["O", 0.3339, 0.1412, 0.5845], ["O", 0.9717, 0.0572, 0.6315], ["O", 0.6017, 0.6745, 0.4854], ["O", 0.3146, 0.7041, 0.9184], ["Zr", 0.4119, 0.7402, 0.6588], ["O", 0.4623, 0.6862, 0.721], ["O", 0.5734, 0.8151, 0.879], ["Sc", 0.9196, 0.2078, 0.824], ["Sc", 0.2676, 0.7518, 0.57], ["O", 0.5693, 0.5451, 0.8867], ["Sc", 0.0767, 0.5171, 0.8249], ["O", 0.0352, 0.7289, 0.9419], ["O", 0.3124, 0.5154, 0.6973], ["O", 0.3353, 0.7439, 0.5118], ["Sc", 0.7659, 0.2649, 0.9313], ["O", 0.2275, 0.4343, 0.7776], ["O", 0.1479, 0.0969, 0.4789], ["Zr", 0.779, 0.519, 0.8867], ["Zr", 0.3756, 0.9848, 0.6161], ["O", 0.9484, 0.7978, 0.7391], ["Sc", 0.8981, 0.4033, 0.7331], ["Sc", 0.2639, 0.0614, 0.5292], ["Zr", 0.9981, 0.1485, 0.6912], ["O", 0.1095, 0.1757, 0.8944], ["O", 0.5462, 0.8585, 0.6701], ["O", 0.6486, 0.9253, 0.5175], ["Sc", 0.178, 0.0303, 0.8535], ["O", 0.8577, 0.2942, 0.5972], ["O", 0.5271, 0.8478, 0.9584], ["Zr", 0.9225, 0.1397, 0.5664], ["O", 0.5858, 0.2471, 0.573], ["Sc", 0.2895, 0.0139, 0.7158], ["Zr", 0.4021, 0.4692, 0.6392], ["Zr", 0.1596, 0.6264, 0.9123], ["Zr", 0.0752, 0.3504, 0.9022], ["O", 0.704, 0.356, 0.8701], ["Sc", 0.4623, 0.1651, 0.8017], ["O", 0.1004, 0.6426, 0.4828], ["O", 0.3552, 0.3905, 0.5826], ["O", 0.4041, 0.6732, 0.812], ["O", 0.6833, 0.4616, 0.5826], ["Zr", 0.9613, 0.878, 0.6391], ["O", 0.5189, 0.4887, 0.7638], ["O", 0.883, 0.0578, 0.7283], ["O", 0.0629, 0.2863, 0.7348], ["O", 0.9631, 0.57, 0.7725], ["O", 0.742, 0.4746, 0.7478], ["O", 0.3377, 0.3145, 0.6627], ["Zr", 0.0502, 0.5736, 0.6254], ["O", 0.7983, 0.9217, 0.895], ["O", 0.4994, 0.3132, 0.8334], ["Sc", 0.801, 0.8802, 0.5459], ["O", 0.4266, 0.9884, 0.5129], ["O", 0.6492, 0.1739, 0.6645], ["Zr", 0.6204, 0.5519, 0.7101], ["O", 0.8779, 0.8249, 0.8181], ["O", 0.2971, 0.8784, 0.665], ["O", 0.3172, 0.6276, 0.6214], ["O", 0.6039, 0.056, 0.8101], ["O", 0.9253, 0.5015, 0.508], ["O", 0.5972, 0.1564, 0.4866], ["O", 0.6965, 0.7076, 0.7255], ["O", 0.2121, 0.6864, 0.7593], ["O", 0.9626, 0.2858, 0.9523], ["Zr", 0.565, 0.8429, 0.7394], ["O", 0.8188, 0.2473, 0.5161], ["Zr", 0.393, 0.8575, 0.9142], ["Sc", 0.5315, 0.3715, 0.8926], ["O", 0.7968, 0.8704, 0.6524], ["O", 0.8486, 0.8665, 0.9784], ["Zr", 0.6638, 0.992, 0.6531], ["O", 0.5538, 0.3907, 0.671], ["O", 0.0567, 0.333, 0.8284], ["O", 0.7222, 0.5839, 0.8242], ["O", 0.677, 0.7488, 0.5721], ["O", 0.9498, 0.4707, 0.8791], ["O", 0.4993, 0.448, 0.5059], ["Sc", 0.2908, 0.8213, 0.8007], ["Sc", 0.7018, 0.8067, 0.9336], ["O", 0.1477, 0.4781, 0.9521], ["O", 0.8517, 0.7637, 0.5006], ["O", 0.0411, 0.9516, 0.8884], ["O", 0.0806, 0.0937, 0.9793], ["Sc", 0.5281, 0.8041, 0.5328], ["O", 0.064, 0.115, 0.803], ["O", 0.2341, 0.9301, 0.5738], ["Zr", 0.5642, 0.6723, 0.8417], ["Zr", 0.9664, 0.0799, 0.9238], ["Zr", 0.7123, 0.6119, 0.6103], ["O", 0.0929, 0.1967, 0.5647], ["O", 0.8101, 0.2819, 0.7813], ["O", 0.2907, 0.9645, 0.9459]]}, "structure_after_r2scan_melt": {"lattice_angstrom": [[11.336, 0.0, 0.0], [0.0, 11.336, 0.0], [0.0, 0.0, 30.961]], "sites_fractional": [["Ga", 0.0291, 0.0097, 0.4675], ["Ga", 0.2303, 0.2396, 0.4593], ["Ga", 0.0098, 0.5256, 0.467], ["Ga", 0.2245, 0.7294, 0.4623], ["Ga", 0.508, 0.0052, 0.458], ["Ga", 0.7173, 0.2242, 0.4564], ["Ga", 0.5079, 0.5167, 0.4697], ["Ga", 0.7388, 0.7059, 0.4654], ["As", 0.1209, 0.384, 0.4173], ["As", 0.3669, 0.122, 0.4136], ["As", 0.1211, 0.8698, 0.4145], ["As", 0.3704, 0.6183, 0.4194], ["As", 0.6091, 0.3785, 0.4165], ["As", 0.8751, 0.1183, 0.4196], ["As", 0.6284, 0.8609, 0.4182], ["As", 0.8735, 0.6125, 0.4134], ["Ga", 0.9999, 0.2484, 0.37], ["Ga", 0.2468, 0.9947, 0.3673], ["Ga", 0.9935, 0.7492, 0.3675], ["Ga", 0.2479, 0.4994, 0.3685], ["Ga", 0.4934, 0.2481, 0.3673], ["Ga", 0.7511, 0.9933, 0.3712], ["Ga", 0.5, 0.748, 0.3692], ["Ga", 0.7461, 0.4905, 0.3677], ["As", 0.125, 0.125, 0.3204], ["As", 0.375, 0.375, 0.3204], ["As", 0.125, 0.625, 0.3204], ["As", 0.375, 0.875, 0.3204], ["As", 0.625, 0.125, 0.3204], ["As", 0.875, 0.375, 0.3204], ["As", 0.625, 0.625, 0.3204], ["As", 0.875, 0.875, 0.3204], ["Ga", 0.0, 0.0, 0.2746], ["Ga", 0.25, 0.25, 0.2746], ["Ga", 0.0, 0.5, 0.2746], ["Ga", 0.25, 0.75, 0.2746], ["Ga", 0.5, 0.0, 0.2746], ["Ga", 0.75, 0.25, 0.2746], ["Ga", 0.5, 0.5, 0.2746], ["Ga", 0.75, 0.75, 0.2746], ["As", 0.125, 0.375, 0.2288], ["As", 0.375, 0.125, 0.2288], ["As", 0.125, 0.875, 0.2288], ["As", 0.375, 0.625, 0.2288], ["As", 0.625, 0.375, 0.2288], ["As", 0.875, 0.125, 0.2288], ["As", 0.625, 0.875, 0.2288], ["As", 0.875, 0.625, 0.2288], ["Ga", 0.0, 0.25, 0.1831], ["Ga", 0.25, 0.0, 0.1831], ["Ga", 0.0, 0.75, 0.1831], ["Ga", 0.25, 0.5, 0.1831], ["Ga", 0.5, 0.25, 0.1831], ["Ga", 0.75, 0.0, 0.1831], ["Ga", 0.5, 0.75, 0.1831], ["Ga", 0.75, 0.5, 0.1831], ["As", 0.125, 0.125, 0.1373], ["As", 0.375, 0.375, 0.1373], ["As", 0.125, 0.625, 0.1373], ["As", 0.375, 0.875, 0.1373], ["As", 0.625, 0.125, 0.1373], ["As", 0.875, 0.375, 0.1373], ["As", 0.625, 0.625, 0.1373], ["As", 0.875, 0.875, 0.1373], ["Ga", 0.9983, 0.0001, 0.0905], ["Ga", 0.2531, 0.2495, 0.0895], ["Ga", 0.9978, 0.4989, 0.0892], ["Ga", 0.2501, 0.7502, 0.087], ["Ga", 0.5018, 0.9948, 0.0882], ["Ga", 0.7512, 0.2483, 0.0897], ["Ga", 0.4942, 0.509, 0.0907], ["Ga", 0.7494, 0.7534, 0.0893], ["As", 0.1277, 0.3753, 0.043], ["As", 0.3773, 0.1247, 0.0401], ["As", 0.1224, 0.8779, 0.0418], ["As", 0.3772, 0.63, 0.0377], ["As", 0.6208, 0.383, 0.0469], ["As", 0.8781, 0.1247, 0.0407], ["As", 0.6439, 0.888, 0.041], ["As", 0.872, 0.6238, 0.0411], ["Ga", 0.0162, 0.2415, 0.9967], ["Ga", 0.2264, 0.0266, 0.9957], ["Ga", 0.9844, 0.7618, 0.995], ["Ga", 0.2669, 0.4752, 0.9942], ["Ga", 0.4972, 0.2717, 0.999], ["Ga", 0.7891, 0.9917, 0.9828], ["Ga", 0.5279, 0.7501, 0.9973], ["Ga", 0.7143, 0.5272, 0.9962], ["O", 0.5971, 0.2204, 0.9567], ["O", 0.4767, 0.9657, 0.5145], ["O", 0.8357, 0.6744, 0.6686], ["O", 0.7718, 0.1563, 0.586], ["O", 0.942, 0.0506, 0.8029], ["O", 0.5196, 0.1966, 0.5844], ["Sc", 0.6372, 0.7983, 0.7345], ["Sc", 0.571, 0.5822, 0.562], ["Zr", 0.3661, 0.3901, 0.9051], ["O", 0.7372, 0.459, 0.9414], ["O", 0.2698, 0.4934, 0.8574], ["O", 0.2227, 0.1132, 0.6699], ["O", 0.262, 0.021, 0.5688], ["Sc", 0.106, 0.7847, 0.545], ["O", 0.615, 0.2096, 0.6809], ["O", 0.4662, 0.2554, 0.8809], ["O", 0.8775, 0.4493, 0.5998], ["Sc", 0.0038, 0.6385, 0.8068], ["O", 0.4432, 0.0119, 0.8755], ["Sc", 0.0283, 0.3536, 0.6178], ["O", 0.4361, 0.3858, 0.7884], ["O", 0.0614, 0.8026, 0.7758], ["Sc", 0.1708, 0.8717, 0.8238], ["O", 0.3752, 0.2278, 0.7066], ["O", 0.0442, 0.7059, 0.9423], ["Zr", 0.7455, 0.5342, 0.6435], ["O", 0.971, 0.2615, 0.7583], ["O", 0.204, 0.4775, 0.9361], ["Zr", 0.9039, 0.8939, 0.7731], ["O", 0.2053, 0.7967, 0.5987], ["Zr", 0.087, 0.1693, 0.7969], ["O", 0.4908, 0.7348, 0.5753], ["O", 0.0363, 0.9947, 0.6274], ["O", 0.3881, 0.3769, 0.9712], ["O", 0.1251, 0.1395, 0.9719], ["O", 0.5226, 0.1848, 0.8081], ["Sc", 0.5881, 0.3594, 0.8373], ["O", 0.6078, 0.6292, 0.968], ["Sc", 0.8396, 0.3091, 0.554], ["O", 0.7677, 0.0799, 0.9318], ["O", 0.2085, 0.3964, 0.7282], ["O", 0.737, 0.9446, 0.7522], ["Zr", 0.2391, 0.3023, 0.671], ["O", 0.6939, 0.161, 0.7531], ["Sc", 0.9344, 0.8099, 0.9019], ["O", 0.2421, 0.8954, 0.6949], ["Zr", 0.3145, 0.3999, 0.5645], ["O", 0.0068, 0.6871, 0.5934], ["O", 0.2266, 0.5389, 0.5753], ["Zr", 0.5271, 0.2624, 0.7427], ["Sc", 0.7012, 0.815, 0.8432], ["O", 0.1853, 0.2888, 0.5964], ["O", 0.1466, 0.5893, 0.7677], ["O", 0.9872, 0.2059, 0.5642], ["O", 0.6199, 0.6151, 0.4956], ["O", 0.5113, 0.4718, 0.8844], ["Zr", 0.6299, 0.0903, 0.549], ["O", 0.4909, 0.0459, 0.738], ["O", 0.1936, 0.0377, 0.847], ["Sc", 0.4276, 0.7457, 0.8108], ["Sc", 0.1806, 0.6262, 0.6296], ["O", 0.7746, 0.7149, 0.8925], ["Sc", 0.871, 0.0589, 0.865], ["O", 0.9913, 0.9832, 0.9037], ["O", 0.7322, 0.6427, 0.5832], ["O", 0.2677, 0.2851, 0.5158], ["Sc", 0.6052, 0.0328, 0.7911], ["O", 0.4825, 0.7739, 0.7038], ["O", 0.1282, 0.1295, 0.4829], ["Zr", 0.0962, 0.3675, 0.8747], ["Zr", 0.3809, 0.8805, 0.5575], ["O", 0.8509, 0.1402, 0.6908], ["Sc", 0.0605, 0.5104, 0.7179], ["Sc", 0.1659, 0.1596, 0.5482], ["Zr", 0.8151, 0.2846, 0.7323], ["O", 0.2561, 0.9719, 0.9399], ["O", 0.9385, 0.9105, 0.7035], ["O", 0.0256, 0.9539, 0.5279], ["Sc", 0.1312, 0.0902, 0.9072], ["O", 0.6092, 0.9356, 0.5865], ["O", 0.5029, 0.8591, 0.954], ["Zr", 0.9073, 0.0328, 0.5743], ["O", 0.4509, 0.4769, 0.5274], ["Sc", 0.2244, 0.9579, 0.6307], ["Zr", 0.5362, 0.812, 0.641], ["Zr", 0.1793, 0.6445, 0.9003], ["Zr", 0.7652, 0.281, 0.9354], ["O", 0.7139, 0.2538, 0.8757], ["Sc", 0.7525, 0.5439, 0.7796], ["O", 0.0962, 0.6543, 0.4908], ["O", 0.3733, 0.6209, 0.767], ["O", 0.5691, 0.8468, 0.794], ["O", 0.2683, 0.8026, 0.5137], ["Zr", 0.0226, 0.0827, 0.6875], ["O", 0.5204, 0.4155, 0.6959], ["O", 0.5446, 0.7247, 0.8664], ["O", 0.8073, 0.4161, 0.6873], ["O", 0.0837, 0.6908, 0.6862], ["O", 0.8667, 0.8829, 0.8443], ["O", 0.1203, 0.4646, 0.6541], ["Zr", 0.4792, 0.583, 0.7074], ["O", 0.0306, 0.5226, 0.859], ["O", 0.6821, 0.3757, 0.7696], ["Sc", 0.8913, 0.5965, 0.5553], ["O", 0.7799, 0.9827, 0.5322], ["O", 0.6251, 0.6225, 0.7442], ["Zr", 0.2732, 0.4569, 0.7881], ["O", 0.8161, 0.7305, 0.7885], ["O", 0.6829, 0.0068, 0.8521], ["O", 0.5829, 0.6258, 0.6522], ["O", 0.6312, 0.4322, 0.6027], ["O", 0.9343, 0.4636, 0.5149], ["O", 0.6134, 0.1145, 0.4792], ["O", 0.2784, 0.1531, 0.783], ["O", 0.1118, 0.0571, 0.743], ["O", 0.2432, 0.255, 0.8901], ["Zr", 0.3092, 0.054, 0.7285], ["O", 0.727, 0.2805, 0.5119], ["Zr", 0.3786, 0.8645, 0.9119], ["Sc", 0.6955, 0.0545, 0.6984], ["O", 0.8512, 0.8759, 0.6038], ["O", 0.8728, 0.8584, 0.9673], ["Zr", 0.54, 0.3053, 0.6347], ["O", 0.302, 0.8542, 0.7769], ["O", 0.016, 0.208, 0.8639], ["O", 0.0699, 0.7495, 0.8584], ["O", 0.6623, 0.8917, 0.6739], ["O", 0.94, 0.2954, 0.9477], ["O", 0.3705, 0.3673, 0.6284], ["Sc", 0.3559, 0.1464, 0.8441], ["Sc", 0.5892, 0.1153, 0.8953], ["O", 0.1474, 0.3391, 0.8134], ["O", 0.8307, 0.7332, 0.5141], ["O", 0.299, 0.7745, 0.8567], ["O", 0.7009, 0.5116, 0.8409], ["Sc", 0.7347, 0.8284, 0.5605], ["O", 0.9242, 0.5218, 0.7624], ["O", 0.0517, 0.2568, 0.6689], ["Zr", 0.6425, 0.5969, 0.8979], ["Zr", 0.2338, 0.7431, 0.7282], ["Zr", 0.946, 0.7946, 0.6533], ["O", 0.3968, 0.9086, 0.626], ["O", 0.3073, 0.628, 0.6809], ["O", 0.3059, 0.7085, 0.9353]]}, "structure_after_r2scan": {"lattice_angstrom": [[11.336, 0.0, 0.0], [0.0, 11.336, 0.0], [0.0, 0.0, 30.961]], "sites_fractional": [["Ga", 0.0182, 0.0144, 0.4725], ["Ga", 0.2328, 0.2376, 0.4583], ["Ga", 0.0057, 0.5252, 0.466], ["Ga", 0.223, 0.7231, 0.4663], ["Ga", 0.5012, 0.0116, 0.4528], ["Ga", 0.7271, 0.2283, 0.4536], ["Ga", 0.518, 0.5122, 0.4695], ["Ga", 0.737, 0.7174, 0.4654], ["As", 0.1199, 0.3836, 0.4179], ["As", 0.3665, 0.1279, 0.4105], ["As", 0.1206, 0.8725, 0.4195], ["As", 0.3717, 0.618, 0.421], ["As", 0.6187, 0.3794, 0.4149], ["As", 0.8795, 0.1154, 0.4176], ["As", 0.6236, 0.8627, 0.4174], ["As", 0.871, 0.6217, 0.4137], ["Ga", 0.9986, 0.2493, 0.3698], ["Ga", 0.2429, 0.9941, 0.3679], ["Ga", 0.9969, 0.7522, 0.3692], ["Ga", 0.25, 0.4985, 0.3692], ["Ga", 0.4982, 0.2525, 0.3667], ["Ga", 0.7493, 0.9935, 0.3697], ["Ga", 0.4959, 0.7456, 0.3697], ["Ga", 0.7484, 0.4976, 0.3671], ["As", 0.125, 0.125, 0.3204], ["As", 0.375, 0.375, 0.3204], ["As", 0.125, 0.625, 0.3204], ["As", 0.375, 0.875, 0.3204], ["As", 0.625, 0.125, 0.3204], ["As", 0.875, 0.375, 0.3204], ["As", 0.625, 0.625, 0.3204], ["As", 0.875, 0.875, 0.3204], ["Ga", 0.0, 0.0, 0.2746], ["Ga", 0.25, 0.25, 0.2746], ["Ga", 0.0, 0.5, 0.2746], ["Ga", 0.25, 0.75, 0.2746], ["Ga", 0.5, 0.0, 0.2746], ["Ga", 0.75, 0.25, 0.2746], ["Ga", 0.5, 0.5, 0.2746], ["Ga", 0.75, 0.75, 0.2746], ["As", 0.125, 0.375, 0.2288], ["As", 0.375, 0.125, 0.2288], ["As", 0.125, 0.875, 0.2288], ["As", 0.375, 0.625, 0.2288], ["As", 0.625, 0.375, 0.2288], ["As", 0.875, 0.125, 0.2288], ["As", 0.625, 0.875, 0.2288], ["As", 0.875, 0.625, 0.2288], ["Ga", 0.0, 0.25, 0.1831], ["Ga", 0.25, 0.0, 0.1831], ["Ga", 0.0, 0.75, 0.1831], ["Ga", 0.25, 0.5, 0.1831], ["Ga", 0.5, 0.25, 0.1831], ["Ga", 0.75, 0.0, 0.1831], ["Ga", 0.5, 0.75, 0.1831], ["Ga", 0.75, 0.5, 0.1831], ["As", 0.125, 0.125, 0.1373], ["As", 0.375, 0.375, 0.1373], ["As", 0.125, 0.625, 0.1373], ["As", 0.375, 0.875, 0.1373], ["As", 0.625, 0.125, 0.1373], ["As", 0.875, 0.375, 0.1373], ["As", 0.625, 0.625, 0.1373], ["As", 0.875, 0.875, 0.1373], ["Ga", 0.0021, 0.9954, 0.0908], ["Ga", 0.2519, 0.25, 0.089], ["Ga", 0.0026, 0.4981, 0.0885], ["Ga", 0.2553, 0.7446, 0.0869], ["Ga", 0.5043, 0.9968, 0.0885], ["Ga", 0.7522, 0.2478, 0.0901], ["Ga", 0.4946, 0.5067, 0.0892], ["Ga", 0.7523, 0.75, 0.0896], ["As", 0.133, 0.3776, 0.0395], ["As", 0.3771, 0.1231, 0.0411], ["As", 0.1253, 0.8733, 0.0419], ["As", 0.3822, 0.6263, 0.0345], ["As", 0.6267, 0.3813, 0.0456], ["As", 0.8756, 0.1161, 0.044], ["As", 0.6434, 0.8837, 0.041], ["As", 0.8707, 0.6194, 0.0413], ["Ga", 0.0135, 0.2306, 0.0013], ["Ga", 0.2248, 0.0232, 0.9965], ["Ga", 0.983, 0.7596, 0.9979], ["Ga", 0.2792, 0.468, 0.9859], ["Ga", 0.4999, 0.2633, 0.9999], ["Ga", 0.7881, 0.984, 0.9862], ["Ga", 0.5396, 0.751, 0.9925], ["Ga", 0.7188, 0.5226, 0.9942], ["O", 0.5952, 0.2088, 0.9561], ["O", 0.4592, 0.9972, 0.5097], ["O", 0.8635, 0.6734, 0.665], ["O", 0.7419, 0.1831, 0.5923], ["O", 0.9395, 0.0564, 0.8032], ["O", 0.5124, 0.2191, 0.5673], ["Sc", 0.6512, 0.7869, 0.7379], ["Sc", 0.5865, 0.5812, 0.5612], ["Zr", 0.4109, 0.3481, 0.8991], ["O", 0.7451, 0.4487, 0.9408], ["O", 0.324, 0.4204, 0.8454], ["O", 0.2248, 0.1003, 0.6719], ["O", 0.2552, 0.999, 0.5682], ["Sc", 0.1274, 0.8277, 0.5516], ["O", 0.5904, 0.1461, 0.666], ["O", 0.4851, 0.1952, 0.8805], ["O", 0.9046, 0.4715, 0.5968], ["Sc", 0.0457, 0.6307, 0.8046], ["O", 0.4395, 0.9692, 0.8708], ["Sc", 0.043, 0.3544, 0.6132], ["O", 0.455, 0.4017, 0.7506], ["O", 0.0572, 0.7994, 0.7818], ["Sc", 0.1807, 0.8593, 0.825], ["O", 0.3723, 0.2136, 0.7078], ["O", 0.0372, 0.6981, 0.9451], ["Zr", 0.7711, 0.5347, 0.6415], ["O", 0.9891, 0.2193, 0.7441], ["O", 0.2245, 0.4721, 0.9267], ["Zr", 0.9086, 0.8948, 0.7743], ["O", 0.2218, 0.7866, 0.6043], ["Zr", 0.0936, 0.1599, 0.7956], ["O", 0.4911, 0.7214, 0.5795], ["O", 0.0538, 0.983, 0.6311], ["O", 0.4015, 0.365, 0.9668], ["O", 0.1222, 0.1347, 0.9738], ["O", 0.5691, 0.2163, 0.7966], ["Sc", 0.6672, 0.3382, 0.8301], ["O", 0.6204, 0.6294, 0.9645], ["Sc", 0.8211, 0.3375, 0.5575], ["O", 0.7516, 0.0576, 0.9335], ["O", 0.2173, 0.3974, 0.7198], ["O", 0.7428, 0.9456, 0.7484], ["Zr", 0.2533, 0.2898, 0.666], ["O", 0.7091, 0.1592, 0.7351], ["Sc", 0.9324, 0.8154, 0.9027], ["O", 0.2823, 0.8888, 0.6957], ["Zr", 0.357, 0.3612, 0.5631], ["O", 0.0036, 0.7337, 0.586], ["O", 0.2829, 0.5115, 0.5771], ["Zr", 0.5384, 0.2416, 0.7297], ["Sc", 0.703, 0.8095, 0.841], ["O", 0.2049, 0.2727, 0.5955], ["O", 0.1814, 0.5921, 0.7633], ["O", 0.976, 0.2238, 0.5704], ["O", 0.6255, 0.6205, 0.4946], ["O", 0.5615, 0.4231, 0.8801], ["Zr", 0.6284, 0.1015, 0.5385], ["O", 0.4919, 0.0457, 0.7439], ["O", 0.1866, 0.0223, 0.8484], ["Sc", 0.436, 0.7402, 0.8142], ["Sc", 0.2317, 0.6116, 0.6255], ["O", 0.7834, 0.7129, 0.8911], ["Sc", 0.8599, 0.0606, 0.8638], ["O", 0.9818, 0.993, 0.9035], ["O", 0.7461, 0.6521, 0.5821], ["O", 0.277, 0.2667, 0.5153], ["Sc", 0.6234, 0.0408, 0.7863], ["O", 0.4819, 0.7476, 0.711], ["O", 0.1229, 0.1354, 0.4822], ["Zr", 0.1462, 0.3627, 0.8658], ["Zr", 0.4103, 0.8838, 0.5561], ["O", 0.8649, 0.1303, 0.6713], ["Sc", 0.0795, 0.5238, 0.7097], ["Sc", 0.1593, 0.1433, 0.5477], ["Zr", 0.8386, 0.2814, 0.7216], ["O", 0.2567, 0.9764, 0.9393], ["O", 0.9508, 0.9108, 0.7055], ["O", 0.0294, 0.9859, 0.5351], ["Sc", 0.1222, 0.0921, 0.9074], ["O", 0.5969, 0.9322, 0.5668], ["O", 0.514, 0.8666, 0.9492], ["Zr", 0.8934, 0.0642, 0.5887], ["O", 0.4798, 0.46, 0.5253], ["Sc", 0.2469, 0.9506, 0.6331], ["Zr", 0.5198, 0.7785, 0.6473], ["Zr", 0.1682, 0.6465, 0.9059], ["Zr", 0.7587, 0.268, 0.9344], ["O", 0.7644, 0.2362, 0.8711], ["Sc", 0.7843, 0.5482, 0.7766], ["O", 0.0914, 0.6491, 0.493], ["O", 0.399, 0.611, 0.7687], ["O", 0.5727, 0.8416, 0.7936], ["O", 0.2799, 0.7988, 0.5157], ["Zr", 0.0388, 0.0836, 0.6898], ["O", 0.5996, 0.3777, 0.686], ["O", 0.5578, 0.6951, 0.8627], ["O", 0.8597, 0.4208, 0.6818], ["O", 0.1205, 0.6926, 0.6839], ["O", 0.8644, 0.8846, 0.844], ["O", 0.1339, 0.4727, 0.6476], ["Zr", 0.509, 0.5414, 0.7084], ["O", 0.09, 0.5297, 0.8572], ["O", 0.7575, 0.3684, 0.7711], ["Sc", 0.9047, 0.6202, 0.5506], ["O", 0.7948, 0.0106, 0.5397], ["O", 0.6539, 0.6015, 0.7372], ["Zr", 0.297, 0.4461, 0.7773], ["O", 0.7963, 0.7409, 0.7843], ["O", 0.6761, 0.0051, 0.8504], ["O", 0.5963, 0.603, 0.6502], ["O", 0.6747, 0.4225, 0.594], ["O", 0.9159, 0.4743, 0.5125], ["O", 0.6213, 0.1109, 0.4713], ["O", 0.2883, 0.1455, 0.7884], ["O", 0.1289, 0.0374, 0.7465], ["O", 0.2612, 0.2293, 0.8902], ["Zr", 0.3154, 0.0476, 0.7314], ["O", 0.7391, 0.2599, 0.511], ["Zr", 0.3666, 0.853, 0.9158], ["Sc", 0.7195, 0.0313, 0.6864], ["O", 0.8386, 0.9069, 0.6164], ["O", 0.8778, 0.8575, 0.9689], ["Zr", 0.584, 0.2776, 0.6242], ["O", 0.3102, 0.8402, 0.7793], ["O", 0.0411, 0.2136, 0.8623], ["O", 0.0702, 0.7549, 0.8637], ["O", 0.6527, 0.8619, 0.6741], ["O", 0.9191, 0.2682, 0.9554], ["O", 0.4075, 0.3402, 0.6294], ["Sc", 0.3505, 0.111, 0.8476], ["Sc", 0.5814, 0.057, 0.9036], ["O", 0.1492, 0.3375, 0.802], ["O", 0.8269, 0.7582, 0.5127], ["O", 0.2991, 0.7544, 0.8609], ["O", 0.7386, 0.512, 0.8382], ["Sc", 0.7494, 0.8439, 0.5644], ["O", 0.9555, 0.5434, 0.7602], ["O", 0.0673, 0.2535, 0.6642], ["Zr", 0.6656, 0.5797, 0.8943], ["Zr", 0.2857, 0.7301, 0.7248], ["Zr", 0.9739, 0.8004, 0.6521], ["O", 0.4214, 0.9126, 0.623], ["O", 0.3511, 0.6102, 0.675], ["O", 0.2925, 0.7127, 0.9441]]}, "definitions": "The barrier for holes is the channel's valence edge less the insulator's, and that for electrons is the insulator's conduction edge less the channel's. By our own rule, the glass's valence edge passes over one filled level for every 20 anions, which in oxides usually puts it 0.2 to 0.7 eV under the highest, and with nitrogen can put it further. Its conduction edge passes over up to as many empty levels that are spread over fewer than ten atoms.", "run_times": ["r²SCAN and HSE06 on the channel's crystal in our DFT code (8 atoms): 46 s on 16 vCPUs (Intel Xeon).", "melt, quench and vibrations of the glass with PET-MAD, 6 runs (99 atoms): 992 to 1,340 s each on 4 vCPUs (Intel Xeon).", "r²SCAN relaxation of the glass in our DFT code, 6 runs (99 atoms): 78 to 622 s each on 16 vCPUs (AMD EPYC, Intel Xeon).", "levels of the glass in our DFT code, once with HSE06 and twice with dielectric-dependent PBE0, 6 runs (99 atoms): 232 to 508 s each on 16 vCPUs (AMD EPYC, Intel Xeon).", "melt and quench of the insulator on the channel with PET-MAD, 4 runs (232 atoms): 1,138 to 1,372 s each on 16 vCPUs (AMD EPYC).", "r²SCAN dynamics of the stack in our DFT code, 156 runs (232 atoms): 807 to 3,970 s each on 16 vCPUs (AMD EPYC, Intel Xeon).", "r²SCAN relaxation of the stack in our DFT code, 8 runs (232 atoms): 260 to 486 s each on 16 vCPUs (AMD EPYC)."]}